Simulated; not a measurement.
{"formula": "KLaSiO4", "space_group": "Pnma", "property": "electric field gradients and quadrupole couplings", "method": {"name": "r²SCAN", "program": "dft", "known_error": "In our tests on 74 crystals, 83 quadrupole couplings of various elements lay typically 10% from the measured ones, and within 25% four times in five, though small ones can be far off."}, "notes": ["The gradients are for atoms at rest. Vzz is the tensor's principal value of largest size. A coupling is the size of eQVzz/h, for the isotope's tabulated quadrupole moment Q (Stone, IAEA, INDC(NDS)-0833, 2021). A site's number counts its element's sites in the structure's order.", "The remaining notes are on the crystal's structure and ground state.", "The gap in r²SCAN is typically 20 to 30% too narrow, by our tests."], "structure": {"cell": {"a": 7.302, "b": 5.555, "c": 9.584}, "sites": [["K", "4c", 0.151, 0.25, 0.0826], ["La", "4c", -0.0001, 0.25, 0.6929], ["Si", "4c", 0.2291, 0.25, 0.416], ["O", "4c", 0.0066, 0.25, 0.4301], ["O", "4c", 0.3123, 0.25, 0.575], ["O", "8d", 0.2086, 0.5078, 0.8324]], "relaxed_in": "r²SCAN", "starting_structure": "a guess, made by putting other elements into another crystal's structure, and relaxing or resizing it with learned potentials"}, "values": {"sites": {"K": {"Vzz_1e21_V_per_m2": 1.53, "asymmetry": 0.28, "isotope": "39K", "quadrupole_coupling_size_MHz": 2.24, "highest_NQR_line_MHz": 1.13}, "La": {"Vzz_1e21_V_per_m2": 16.0, "asymmetry": 0.79, "Vzz_axis": "along b", "isotope": "139La", "quadrupole_coupling_size_MHz": 79.9, "highest_NQR_line_MHz": 16.0}, "Si": {"Vzz_1e21_V_per_m2": 0.27, "asymmetry": 0.52}, "O1": {"Vzz_1e21_V_per_m2": 2.51, "asymmetry": 0.23, "isotope": "17O", "quadrupole_coupling_size_MHz": 1.56, "highest_NQR_line_MHz": 0.462}, "O2": {"Vzz_1e21_V_per_m2": 4.2, "asymmetry": 0.35, "isotope": "17O", "quadrupole_coupling_size_MHz": 2.6, "highest_NQR_line_MHz": 0.762}, "O3": {"Vzz_1e21_V_per_m2": 3.91, "asymmetry": 0.53, "isotope": "17O", "quadrupole_coupling_size_MHz": 2.42, "highest_NQR_line_MHz": 0.692}}}, "ground_state": {"method": "r²SCAN", "program": "dft", "energy_above_hull_meV_per_atom": 0, "magnetic_order": "none"}, "run_times": {"this_property": ["r²SCAN single point with electric field gradients (28 atoms, 96 k-points): 11 s on 16 vCPUs (Intel Xeon)."]}}